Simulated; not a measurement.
{"formula": "Co2Pt", "space_group": "Cm", "property": "band gap", "method": {"name": "HSE06, without phonons or spin–orbit coupling", "program": "dft", "known_error": "In our tests HSE06 closed several narrow gaps, of up to 0.3 eV, and an optical one of 0.75 eV. A zero can also be false where the real crystal has a lower symmetry."}, "notes": ["The remaining notes are on the crystal's structure and ground state.", "r²SCAN puts the magnetic metals Cr, Fe and Co too low in energy beside many of their compounds, so one that has been made can seem unstable, most of all where that element is among its competing phases.", "r²SCAN can give a metal moments that are too large, or that the real one lacks, and can choose the wrong order."], "values": {"band_gap_eV": 0.0}, "structure": {"cell": {"a": 9.507, "b": 2.648, "c": 6.157, "beta": 104.1}, "sites": [["Co", "2a", 0, 0, 0], ["Co", "2a", 0.0605, 0, 0.6193], ["Co", "2a", 0.342, 0, 0.6778], ["Co", "2a", 0.6735, 0, 0.3573], ["Pt", "2a", 0.3984, 0, 0.2951], ["Pt", "2a", 0.7187, 0, 0.9437]], "relaxed_in": "r²SCAN", "starting_structure": "a calculated one from the Alexandria database"}, "ground_state": {"method": "r²SCAN", "program": "dft", "energy_above_hull_meV_per_atom": 74, "band_gap_eV": 0.0, "band_gap_with_spin_orbit_eV": 0.0, "magnetic_order": "ferromagnetic"}, "notes_on_the_results": {"notes": ["Neither spin has a gap at the Fermi level in HSE06.", "HSE06's result is from a start with a U on the d or f orbitals (but none in the result), which ends 2 meV per atom below the usual start, with no atom moved.", "The remaining notes are on the crystal's structure and ground state.", "Another structure of this formula, one from Alexandria in space group Pnma, lies 34 meV per atom below the crystal."]}, "run_times": {"this_property": ["HSE06 single point with band energies, 2 runs (6 atoms, 225 k-points, bands at 15 k-points, spin-polarised): 2.5 to 3.1 min each on 16 vCPUs (Intel Xeon).", "HSE06 single point (6 atoms, 225 k-points, spin-polarised): 1.9 min on 16 vCPUs (Intel Xeon).", "Together these used 2.0 vCPU-hours."]}}